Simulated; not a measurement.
{"material": "amorphous Hf₂La₂O₇ on Si", "family": "amorphous insulators on silicon, germanium and other cubic channels", "design": {"channel": "Si", "host": "Hf", "guest": "La", "share": 0.5, "nitrogen": 0}, "what": "one periodic stack of amorphous Hf₂La₂O₇ and Si(001), with two interfaces", "formula": "Hf20La20O86Si88", "method": "A stack is periodic, with two abrupt interfaces on Si(001), and has no native oxide, interlayer, hydrogen or fixed charge. The insulator has just enough extra anions to take the electrons of the faces' cut bonds. The insulator was melted and quenched between the faces by the learned potential PET-MAD, with every mass set to 25 u, under restraints that keep the channel whole, its back bonds free of anions, the anions apart and the film unpolarised. Then r²SCAN relaxed it for up to about eight steps at one k-point, with the channel's inner planes held, and lined up the two sides by the potentials at their atoms. The insulator's edges are medians over 6 cells of the glass alone, which PET-MAD quenched and r²SCAN relaxed. They are from PBE0 with 1/ε∞ of exact exchange, in one snapshot of PET-MAD's zero-point and 300 K vibrations. The channel's edges are HSE06's at r²SCAN's lattice, with the valence edge raised as spin–orbit coupling raises r²SCAN's. The code is our DFT code, but for the channel's lattice and spin–orbit shift and the glass's ε∞, which are VASP's.", "check_against_measurements": {"summary": "This method failed its check, against internal photoemission from one group on 12 channels and photoemission from seven groups on silicon. Between channels, a change in the insulator's conduction edge over the channel's valence edge was 0.68 eV off (root mean square), where 0.5 was allowed and predicting no change gives 0.70. A change of insulator was 0.69 eV off for electrons, against 0.64, and 0.87 for holes, against 0.92. Without silica, both were about twice as far off as predicting no change. Against internal photoemission, the conduction edges of insulators other than silica lay 0.5 eV too low on silicon, on average, and 0.5 eV too high on germanium. Barriers for holes were 0.7 eV too high on average, and Al₂O₃'s and HfO₂'s on silicon 0.9 to 2.3 eV too high. Nine of the alloy channels weren't compared, SiGe among them. The channel's gap, which the barrier for electrons subtracts, is unchecked, as are the density, the permittivity and the bonds.", "properties": {}}, "caveats": ["The potential feels no long-range field, and it sets where the ions near the interface end up, and so the interface's dipole. Melting eight pairs again in r²SCAN moved their mean barriers by up to 0.7 eV, and the standard errors leave that out.", "A stack has a gap if r²SCAN gives it over 0.3 eV at its one k-point. The others are averaged in, and the mean is unsound if they are the majority.", "By our own rule, a cell is partly crystallised if its cations' strongest Bragg peak is over half a perfect crystal's. Glassy ones have 0.15 to 0.4 of it, and some lie between.", "The hybrid's gaps of these glasses can miss those of real films by about 2 eV either way. Silica's is 9.9 eV against a measured 8.9 (Afanas'ev and Stesmans, 2000)."], "against_photoemission": "This very pair wasn't compared. In the check's Al₂Hf₂O₇ on Si, the insulator's conduction edge over the channel's valence edge is 0.76 eV below one group's measured value, and the barrier for holes is 1.77 eV above one group's measured value. In the check's AlLaO₃ on Si, the insulator's conduction edge over the channel's valence edge is within 0.1 eV of one group's measured value, and the barrier for holes is 0.36 eV above what follows from that group's gap of the insulator. In the check's HfO₂ on Si, the insulator's conduction edge over the channel's valence edge is 0.65 eV below the median of 3 series of measurements (whose values span 0.1 eV), and the barrier for holes is 1.12 eV above the median of 6 series of measurements (whose values span 0.6 eV). In the check's Hf₀.₇Si₀.₃O₂ on Si, the insulator's conduction edge over the channel's valence edge is 0.37 eV below the median of 2 series of measurements (whose values span 0.5 eV), and the barrier for holes is 1.20 eV above the median of 2 series of measurements (whose values span 0.6 eV). In the check's Hf₀.₉Si₀.₁O₂ on Si, the insulator's conduction edge over the channel's valence edge is 0.25 eV below one group's measured value, and the barrier for holes is 0.63 eV above one group's measured value. In the check's LaLuO₃ on Si, the insulator's conduction edge over the channel's valence edge is 0.12 eV below one group's measured value, and the barrier for holes is 0.21 eV above what follows from that group's gap of the insulator. In the check's LaScO₃ on Si, the insulator's conduction edge over the channel's valence edge is 0.18 eV below one group's measured value, and the barrier for holes is within 0.1 eV of what follows from that group's gap of the insulator. This design may miss by another amount.", "this_stack": {"electron_barrier_ev": 1.932, "hole_barrier_ev": 2.717, "r2scan_gap_at_one_k_point_ev": 1.115}, "mean_of_all_stacks": {"electron_barrier_ev": 1.692, "hole_barrier_ev": 2.958, "percent_with_a_gap": 90.0}, "partly_crystallised": false, "strongest_bragg_peak_of_the_cations": 0.298, "mean_atom_of_the_channel_faces": {"bonds_to_insulator_anions": 2.0, "bonds_to_insulator_cations": 0.0, "bonds_along_the_face": 0.0, "share_with_under_four_bonds": 0.0}, "largest_force_left_ev_angstrom": 0.096, "quench_ps": 13.8, "structure_from_learned_potential": {"lattice_angstrom": [[10.88, 0.0, 0.0], [0.0, 10.88, 0.0], [0.0, 0.0, 30.945]], "sites_fractional": [["Si", 0.0332, 0.9904, 0.4484], ["Si", 0.2204, 0.2152, 0.4378], ["Si", 0.0204, 0.5118, 0.4408], ["Si", 0.2238, 0.7204, 0.4391], ["Si", 0.5172, 0.0125, 0.4486], ["Si", 0.7332, 0.2099, 0.4436], ["Si", 0.519, 0.5121, 0.4329], ["Si", 0.7273, 0.7339, 0.4407], ["Si", 0.1191, 0.3661, 0.3959], ["Si", 0.3743, 0.1126, 0.3991], ["Si", 0.1259, 0.866, 0.3955], ["Si", 0.3719, 0.6216, 0.3936], ["Si", 0.6326, 0.3599, 0.3974], ["Si", 0.8774, 0.1014, 0.402], ["Si", 0.6204, 0.877, 0.3979], ["Si", 0.877, 0.6246, 0.3991], ["Si", 0.9911, 0.2408, 0.3538], ["Si", 0.2507, 0.9949, 0.3523], ["Si", 0.9955, 0.7481, 0.3521], ["Si", 0.2451, 0.4933, 0.3517], ["Si", 0.4963, 0.2445, 0.3535], ["Si", 0.7489, 0.9962, 0.353], ["Si", 0.4974, 0.7522, 0.3519], ["Si", 0.7513, 0.4976, 0.3536], ["Si", 0.125, 0.125, 0.3076], ["Si", 0.375, 0.375, 0.3076], ["Si", 0.125, 0.625, 0.3076], ["Si", 0.375, 0.875, 0.3076], ["Si", 0.625, 0.125, 0.3076], ["Si", 0.875, 0.375, 0.3076], ["Si", 0.625, 0.625, 0.3076], ["Si", 0.875, 0.875, 0.3076], ["Si", 0.0, 0.0, 0.2637], ["Si", 0.25, 0.25, 0.2637], ["Si", 0.0, 0.5, 0.2637], ["Si", 0.25, 0.75, 0.2637], ["Si", 0.5, 0.0, 0.2637], ["Si", 0.75, 0.25, 0.2637], ["Si", 0.5, 0.5, 0.2637], ["Si", 0.75, 0.75, 0.2637], ["Si", 0.125, 0.375, 0.2197], ["Si", 0.375, 0.125, 0.2197], ["Si", 0.125, 0.875, 0.2197], ["Si", 0.375, 0.625, 0.2197], ["Si", 0.625, 0.375, 0.2197], ["Si", 0.875, 0.125, 0.2197], ["Si", 0.625, 0.875, 0.2197], ["Si", 0.875, 0.625, 0.2197], ["Si", 0.0, 0.25, 0.1758], ["Si", 0.25, 0.0, 0.1758], ["Si", 0.0, 0.75, 0.1758], ["Si", 0.25, 0.5, 0.1758], ["Si", 0.5, 0.25, 0.1758], ["Si", 0.75, 0.0, 0.1758], ["Si", 0.5, 0.75, 0.1758], ["Si", 0.75, 0.5, 0.1758], ["Si", 0.125, 0.125, 0.1318], ["Si", 0.375, 0.375, 0.1318], ["Si", 0.125, 0.625, 0.1318], ["Si", 0.375, 0.875, 0.1318], ["Si", 0.625, 0.125, 0.1318], ["Si", 0.875, 0.375, 0.1318], ["Si", 0.625, 0.625, 0.1318], ["Si", 0.875, 0.875, 0.1318], ["Si", 0.0037, 0.0006, 0.0886], ["Si", 0.2491, 0.2493, 0.087], ["Si", 0.0046, 0.4977, 0.0864], ["Si", 0.2517, 0.7445, 0.0866], ["Si", 0.5064, 0.9989, 0.089], ["Si", 0.7466, 0.2536, 0.0876], ["Si", 0.4982, 0.5035, 0.0866], ["Si", 0.7533, 0.7449, 0.0878], ["Si", 0.1229, 0.3684, 0.04], ["Si", 0.3894, 0.1309, 0.0461], ["Si", 0.128, 0.8741, 0.0444], ["Si", 0.3718, 0.6191, 0.039], ["Si", 0.6299, 0.3876, 0.0424], ["Si", 0.8777, 0.1282, 0.0467], ["Si", 0.6311, 0.8733, 0.0453], ["Si", 0.8782, 0.6212, 0.0423], ["Si", 0.9687, 0.2669, 0.997], ["Si", 0.2837, 0.9842, 0.0072], ["Si", 0.9821, 0.7663, 0.0001], ["Si", 0.2657, 0.4663, 0.9942], ["Si", 0.4934, 0.2749, 0.0005], ["Si", 0.7755, 0.9848, 0.0043], ["Si", 0.4889, 0.7704, 0.0018], ["Si", 0.7687, 0.4923, 0.9942], ["O", 0.4014, 0.0232, 0.63], ["La", 0.8743, 0.7305, 0.7481], ["O", 0.003, 0.2041, 0.9507], ["O", 0.7787, 0.1654, 0.8344], ["O", 0.9375, 0.5902, 0.6925], ["La", 0.0882, 0.3527, 0.8875], ["O", 0.049, 0.3661, 0.6861], ["Hf", 0.1106, 0.5723, 0.8024], ["O", 0.7883, 0.692, 0.5973], ["O", 0.7397, 0.79, 0.8796], ["Hf", 0.8826, 0.36, 0.5311], ["O", 0.8837, 0.8824, 0.9906], ["O", 0.5191, 0.6403, 0.7702], ["O", 0.2892, 0.2058, 0.7005], ["Hf", 0.4386, 0.6895, 0.6038], ["Hf", 0.445, 0.9935, 0.5662], ["La", 0.8016, 0.0861, 0.7437], ["O", 0.0452, 0.3911, 0.8125], ["O", 0.8423, 0.2761, 0.6576], ["Hf", 0.5948, 0.6585, 0.8967], ["O", 0.6462, 0.9814, 0.7936], ["O", 0.2626, 0.91, 0.7781], ["O", 0.3412, 0.8126, 0.5647], ["La", 0.2521, 0.4873, 0.6782], ["O", 0.1654, 0.9477, 0.6777], ["O", 0.2781, 0.2645, 0.4819], ["Hf", 0.777, 0.9509, 0.8496], ["La", 0.4883, 0.7195, 0.5011], ["Hf", 0.2455, 0.1036, 0.6516], ["O", 0.5655, 0.2945, 0.8649], ["La", 0.7637, 0.8844, 0.5596], ["O", 0.5506, 0.2475, 0.9523], ["O", 0.5449, 0.5888, 0.5669], ["O", 0.4566, 0.5279, 0.9024], ["Hf", 0.1902, 0.4979, 0.5628], ["O", 0.3277, 0.3878, 0.5493], ["O", 0.3115, 0.5651, 0.6067], ["O", 0.7934, 0.2525, 0.4887], ["O", 0.2698, 0.7809, 0.4847], ["O", 0.6201, 0.6242, 0.4433], ["O", 0.4205, 0.1692, 0.5493], ["O", 0.6317, 0.0436, 0.8805], ["O", 0.9145, 0.9176, 0.7043], ["O", 0.6294, 0.3277, 0.6014], ["O", 0.0306, 0.918, 0.4954], ["O", 0.0943, 0.5686, 0.8712], ["La", 0.465, 0.8401, 0.792], ["La", 0.8094, 0.401, 0.8113], ["Hf", 0.7257, 0.1751, 0.6165], ["O", 0.0298, 0.7365, 0.9516], ["O", 0.2105, 0.24, 0.6105], ["O", 0.2155, 0.4684, 0.7577], ["La", 0.0977, 0.917, 0.8206], ["O", 0.9344, 0.9907, 0.8795], ["Hf", 0.1602, 0.8494, 0.5405], ["O", 0.886, 0.3886, 0.8857], ["O", 0.0785, 0.3362, 0.5509], ["O", 0.1184, 0.1135, 0.4559], ["O", 0.4631, 0.5005, 0.4813], ["O", 0.8141, 0.9908, 0.6233], ["O", 0.7486, 0.509, 0.746], ["O", 0.9243, 0.6102, 0.8114], ["Hf", 0.7104, 0.519, 0.5971], ["La", 0.887, 0.62, 0.8895], ["O", 0.507, 0.6756, 0.6615], ["O", 0.0373, 0.8664, 0.595], ["La", 0.9899, 0.6545, 0.6229], ["O", 0.4707, 0.7745, 0.87], ["O", 0.2438, 0.0412, 0.9617], ["O", 0.6267, 0.0632, 0.5744], ["O", 0.65, 0.1088, 0.6788], ["Hf", 0.8579, 0.4237, 0.6983], ["O", 0.5386, 0.7419, 0.9541], ["La", 0.4384, 0.9739, 0.9097], ["O", 0.1191, 0.6662, 0.5525], ["La", 0.5803, 0.8961, 0.6685], ["O", 0.8899, 0.4555, 0.5957], ["O", 0.4183, 0.2411, 0.7874], ["O", 0.6487, 0.2289, 0.7651], ["La", 0.1081, 0.2775, 0.7525], ["O", 0.9663, 0.4598, 0.4853], ["O", 0.3043, 0.3638, 0.8563], ["Hf", 0.2306, 0.8246, 0.7191], ["O", 0.4656, 0.4509, 0.7163], ["O", 0.3847, 0.8789, 0.9906], ["O", 0.7049, 0.4975, 0.664], ["O", 0.7362, 0.0564, 0.9618], ["O", 0.6927, 0.5524, 0.8578], ["O", 0.8778, 0.2165, 0.5776], ["La", 0.0572, 0.972, 0.9367], ["O", 0.0463, 0.1311, 0.65], ["Hf", 0.4358, 0.3433, 0.9063], ["La", 0.4126, 0.4785, 0.7965], ["O", 0.4835, 0.948, 0.4955], ["O", 0.4282, 0.0364, 0.8359], ["O", 0.8924, 0.2911, 0.748], ["O", 0.5614, 0.8407, 0.5875], ["O", 0.3795, 0.3662, 0.9811], ["O", 0.1419, 0.1389, 0.8198], ["O", 0.2098, 0.491, 0.9467], ["O", 0.13, 0.6097, 0.4535], ["Hf", 0.9803, 0.9655, 0.6479], ["O", 0.4116, 0.8609, 0.7144], ["O", 0.6791, 0.7645, 0.7156], ["O", 0.2033, 0.6829, 0.6803], ["O", 0.0991, 0.7349, 0.7646], ["O", 0.8608, 0.3711, 0.9837], ["O", 0.344, 0.1758, 0.9001], ["La", 0.5317, 0.3432, 0.5304], ["O", 0.7195, 0.782, 0.4908], ["O", 0.1087, 0.4728, 0.619], ["O", 0.7288, 0.5584, 0.9496], ["O", 0.2797, 0.634, 0.8231], ["O", 0.8845, 0.9187, 0.7963], ["O", 0.6138, 0.1256, 0.46], ["Hf", 0.6006, 0.5922, 0.7125], ["La", 0.7542, 0.2153, 0.9125], ["Hf", 0.0117, 0.3032, 0.6208], ["O", 0.7273, 0.4548, 0.5348], ["Hf", 0.2429, 0.2158, 0.5439], ["O", 0.2019, 0.8797, 0.8881], ["La", 0.2679, 0.6667, 0.8975], ["Hf", 0.3107, 0.179, 0.8352], ["O", 0.2334, 0.0236, 0.5534], ["La", 0.5037, 0.2452, 0.7115], ["Hf", 0.5891, 0.147, 0.8205]]}, "structure_after_r2scan": {"lattice_angstrom": [[10.88, 0.0, 0.0], [0.0, 10.88, 0.0], [0.0, 0.0, 30.945]], "sites_fractional": [["Si", 0.0341, 0.9968, 0.4455], ["Si", 0.2207, 0.2227, 0.4354], ["Si", 0.0199, 0.5187, 0.4385], ["Si", 0.2263, 0.7242, 0.4379], ["Si", 0.5183, 0.0186, 0.447], ["Si", 0.7339, 0.2176, 0.4424], ["Si", 0.5193, 0.52, 0.4324], ["Si", 0.7276, 0.7416, 0.4398], ["Si", 0.1176, 0.371, 0.3945], ["Si", 0.3751, 0.1174, 0.3985], ["Si", 0.1274, 0.869, 0.3943], ["Si", 0.3728, 0.6242, 0.3924], ["Si", 0.632, 0.3656, 0.3974], ["Si", 0.8773, 0.1063, 0.4015], ["Si", 0.6206, 0.8817, 0.3968], ["Si", 0.8766, 0.631, 0.3982], ["Si", 0.9919, 0.2423, 0.353], ["Si", 0.2526, 0.9974, 0.3518], ["Si", 0.9972, 0.7502, 0.3512], ["Si", 0.2459, 0.4952, 0.3509], ["Si", 0.4982, 0.2472, 0.3531], ["Si", 0.7504, 0.9992, 0.3524], ["Si", 0.4992, 0.7538, 0.3512], ["Si", 0.7522, 0.5006, 0.3533], ["Si", 0.125, 0.125, 0.3076], ["Si", 0.375, 0.375, 0.3076], ["Si", 0.125, 0.625, 0.3076], ["Si", 0.375, 0.875, 0.3076], ["Si", 0.625, 0.125, 0.3076], ["Si", 0.875, 0.375, 0.3076], ["Si", 0.625, 0.625, 0.3076], ["Si", 0.875, 0.875, 0.3076], ["Si", 0.0, 0.0, 0.2637], ["Si", 0.25, 0.25, 0.2637], ["Si", 0.0, 0.5, 0.2637], ["Si", 0.25, 0.75, 0.2637], ["Si", 0.5, 0.0, 0.2637], ["Si", 0.75, 0.25, 0.2637], ["Si", 0.5, 0.5, 0.2637], ["Si", 0.75, 0.75, 0.2637], ["Si", 0.125, 0.375, 0.2197], ["Si", 0.375, 0.125, 0.2197], ["Si", 0.125, 0.875, 0.2197], ["Si", 0.375, 0.625, 0.2197], ["Si", 0.625, 0.375, 0.2197], ["Si", 0.875, 0.125, 0.2197], ["Si", 0.625, 0.875, 0.2197], ["Si", 0.875, 0.625, 0.2197], ["Si", 0.0, 0.25, 0.1758], ["Si", 0.25, 0.0, 0.1758], ["Si", 0.0, 0.75, 0.1758], ["Si", 0.25, 0.5, 0.1758], ["Si", 0.5, 0.25, 0.1758], ["Si", 0.75, 0.0, 0.1758], ["Si", 0.5, 0.75, 0.1758], ["Si", 0.75, 0.5, 0.1758], ["Si", 0.125, 0.125, 0.1318], ["Si", 0.375, 0.375, 0.1318], ["Si", 0.125, 0.625, 0.1318], ["Si", 0.375, 0.875, 0.1318], ["Si", 0.625, 0.125, 0.1318], ["Si", 0.875, 0.375, 0.1318], ["Si", 0.625, 0.625, 0.1318], ["Si", 0.875, 0.875, 0.1318], ["Si", 0.0023, 0.0019, 0.0881], ["Si", 0.249, 0.2493, 0.0862], ["Si", 0.0038, 0.4988, 0.0863], ["Si", 0.25, 0.746, 0.0868], ["Si", 0.5032, 0.0017, 0.089], ["Si", 0.7473, 0.2536, 0.0874], ["Si", 0.4979, 0.5025, 0.0863], ["Si", 0.7515, 0.7468, 0.0882], ["Si", 0.1227, 0.3702, 0.0393], ["Si", 0.3852, 0.1286, 0.0436], ["Si", 0.125, 0.8739, 0.0439], ["Si", 0.3706, 0.6219, 0.0394], ["Si", 0.6294, 0.3856, 0.0417], ["Si", 0.8754, 0.128, 0.0455], ["Si", 0.6279, 0.8757, 0.0464], ["Si", 0.8758, 0.6234, 0.0429], ["Si", 0.9676, 0.2695, 0.9969], ["Si", 0.2796, 0.9793, 0.0045], ["Si", 0.9759, 0.7702, 0.0002], ["Si", 0.2667, 0.4711, 0.9942], ["Si", 0.4928, 0.2745, 0.9988], ["Si", 0.7665, 0.9869, 0.0034], ["Si", 0.4889, 0.7715, 0.0026], ["Si", 0.7685, 0.4942, 0.9946], ["O", 0.3948, 0.0435, 0.6287], ["La", 0.872, 0.7505, 0.7468], ["O", 0.9979, 0.2112, 0.9491], ["O", 0.7682, 0.2017, 0.8324], ["O", 0.9331, 0.6102, 0.6906], ["La", 0.0859, 0.366, 0.8865], ["O", 0.0445, 0.3861, 0.6853], ["Hf", 0.1086, 0.5968, 0.8035], ["O", 0.7852, 0.7075, 0.596], ["O", 0.7371, 0.8061, 0.8786], ["Hf", 0.8795, 0.3742, 0.53], ["O", 0.8759, 0.8849, 0.9889], ["O", 0.5168, 0.6645, 0.7706], ["O", 0.284, 0.2332, 0.6982], ["Hf", 0.4335, 0.7056, 0.6041], ["Hf", 0.4405, 0.0082, 0.5654], ["La", 0.7948, 0.1083, 0.7426], ["O", 0.0369, 0.4175, 0.8107], ["O", 0.8375, 0.2958, 0.6565], ["Hf", 0.5885, 0.677, 0.8966], ["O", 0.636, 0.003, 0.7935], ["O", 0.2553, 0.9407, 0.7767], ["O", 0.3387, 0.8259, 0.5634], ["La", 0.248, 0.5099, 0.6786], ["O", 0.1627, 0.9679, 0.6769], ["O", 0.273, 0.2774, 0.4795], ["Hf", 0.7664, 0.9639, 0.8481], ["La", 0.4882, 0.7291, 0.5012], ["Hf", 0.2406, 0.124, 0.6511], ["O", 0.5462, 0.3125, 0.8638], ["La", 0.7581, 0.8974, 0.5596], ["O", 0.5422, 0.2463, 0.9494], ["O", 0.543, 0.607, 0.5672], ["O", 0.4499, 0.549, 0.8989], ["Hf", 0.1888, 0.5104, 0.5618], ["O", 0.3245, 0.3988, 0.5477], ["O", 0.3124, 0.5758, 0.6055], ["O", 0.7913, 0.2635, 0.4876], ["O", 0.2718, 0.7864, 0.4832], ["O", 0.6202, 0.6323, 0.4424], ["O", 0.4158, 0.181, 0.5464], ["O", 0.6344, 0.067, 0.8786], ["O", 0.9117, 0.9397, 0.7032], ["O", 0.625, 0.3439, 0.6013], ["O", 0.0308, 0.9261, 0.4925], ["O", 0.093, 0.5827, 0.8718], ["La", 0.4503, 0.8606, 0.7954], ["La", 0.8053, 0.4216, 0.8111], ["Hf", 0.7229, 0.1904, 0.6159], ["O", 0.024, 0.7391, 0.9517], ["O", 0.2038, 0.2523, 0.6077], ["O", 0.2127, 0.4941, 0.758], ["La", 0.0858, 0.9437, 0.8179], ["O", 0.9101, 0.0266, 0.8807], ["Hf", 0.1574, 0.8622, 0.5391], ["O", 0.8844, 0.4037, 0.8856], ["O", 0.0746, 0.3526, 0.5489], ["O", 0.1193, 0.1199, 0.4527], ["O", 0.4617, 0.5114, 0.4808], ["O", 0.8133, 0.0103, 0.6218], ["O", 0.747, 0.5316, 0.7453], ["O", 0.9248, 0.6418, 0.8124], ["Hf", 0.7081, 0.534, 0.5966], ["La", 0.8837, 0.6329, 0.8907], ["O", 0.4998, 0.693, 0.6619], ["O", 0.0343, 0.882, 0.5932], ["La", 0.9887, 0.6708, 0.6212], ["O", 0.4657, 0.8043, 0.8751], ["O", 0.2373, 0.0329, 0.9584], ["O", 0.6228, 0.0802, 0.5734], ["O", 0.646, 0.1275, 0.6778], ["Hf", 0.8536, 0.4432, 0.6975], ["O", 0.5519, 0.736, 0.9577], ["La", 0.4548, 0.0153, 0.9145], ["O", 0.1192, 0.6789, 0.5514], ["La", 0.5737, 0.9149, 0.6687], ["O", 0.8878, 0.4732, 0.5944], ["O", 0.4105, 0.2589, 0.7864], ["O", 0.6407, 0.2516, 0.763], ["La", 0.1048, 0.3018, 0.7526], ["O", 0.9604, 0.4699, 0.4826], ["O", 0.2971, 0.3847, 0.855], ["Hf", 0.2263, 0.8451, 0.7185], ["O", 0.461, 0.4738, 0.7165], ["O", 0.3846, 0.877, 0.9869], ["O", 0.6991, 0.5151, 0.6635], ["O", 0.7156, 0.0541, 0.9612], ["O", 0.6872, 0.5698, 0.8573], ["O", 0.8744, 0.2336, 0.5767], ["La", 0.0408, 0.9795, 0.9354], ["O", 0.0412, 0.1492, 0.6491], ["Hf", 0.4237, 0.3652, 0.9072], ["La", 0.4116, 0.5008, 0.7976], ["O", 0.4837, 0.9568, 0.4942], ["O", 0.424, 0.0583, 0.8397], ["O", 0.8882, 0.3087, 0.7467], ["O", 0.5563, 0.8577, 0.5887], ["O", 0.3845, 0.3753, 0.9817], ["O", 0.136, 0.1669, 0.821], ["O", 0.219, 0.4938, 0.945], ["O", 0.1318, 0.6136, 0.4517], ["Hf", 0.9789, 0.983, 0.6467], ["O", 0.407, 0.8761, 0.7155], ["O", 0.6795, 0.783, 0.7131], ["O", 0.1982, 0.7072, 0.6773], ["O", 0.0982, 0.7568, 0.763], ["O", 0.86, 0.373, 0.984], ["O", 0.3274, 0.2005, 0.9016], ["La", 0.5295, 0.3545, 0.5307], ["O", 0.7212, 0.7928, 0.4895], ["O", 0.1073, 0.4878, 0.6179], ["O", 0.7339, 0.5591, 0.9494], ["O", 0.2792, 0.662, 0.8234], ["O", 0.8762, 0.9426, 0.7948], ["O", 0.6163, 0.1304, 0.4578], ["Hf", 0.5968, 0.614, 0.7127], ["La", 0.7626, 0.2239, 0.9117], ["Hf", 0.0078, 0.3208, 0.6201], ["O", 0.7237, 0.4683, 0.5341], ["Hf", 0.238, 0.2284, 0.5415], ["O", 0.1568, 0.8799, 0.8836], ["La", 0.2596, 0.6891, 0.8989], ["Hf", 0.307, 0.1998, 0.8357], ["O", 0.2306, 0.0359, 0.5498], ["La", 0.4983, 0.2688, 0.7097], ["Hf", 0.5834, 0.1726, 0.8192]]}, "definitions": "The barrier for holes is the channel's valence edge less the insulator's, and that for electrons is the insulator's conduction edge less the channel's. By our own rule, the glass's valence edge passes over one filled level for every 20 anions, which in oxides usually puts it 0.2 to 0.7 eV under the highest, and with nitrogen can put it further. Its conduction edge passes over up to as many empty levels that are spread over fewer than ten atoms.", "run_times": ["r²SCAN and HSE06 on the channel's crystal in our DFT code (8 atoms): 26 s on 16 vCPUs (Intel Xeon).", "melt, quench and vibrations of the glass with PET-MAD, 6 runs (99 atoms): 818 to 2,254 s each on 4 vCPUs (AMD EPYC, Intel Xeon).", "r²SCAN relaxation of the glass in our DFT code, 6 runs (99 atoms): 129 to 934 s each on 16 vCPUs (AMD EPYC, Intel Xeon).", "levels of the glass in our DFT code, once with HSE06 and twice with dielectric-dependent PBE0, 6 runs (99 atoms): 466 to 1,230 s each on 16 vCPUs (AMD EPYC, Intel Xeon).", "melt and quench of the insulator on the channel with PET-MAD, 10 runs (214 atoms): 467 to 1,202 s each on 16 vCPUs (AMD EPYC, Intel Xeon).", "r²SCAN relaxation of the stack in our DFT code, 10 runs (214 atoms): 199 to 460 s each on 16 vCPUs (AMD EPYC, Intel Xeon)."]}